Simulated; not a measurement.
{"film": "Rh", "face": "Rh(111)", "precursor": "Rh(acac)(cod)", "co_reactants": ["O2", "CH3OH"], "abbreviations": {"Hacac": "acetylacetone (enol), C5H8O2", "acac": "acetylacetonate, C5H7O2", "cod": "1,5-cyclooctadiene, C8H12"}, "about": "A calculated cycle of thermal atomic layer deposition (ALD), in growth on one face of the film itself, so it says nothing of nucleation on another material. Its values are calculated, and use a measurement only where they say so. The precursor and the process may never have been tried, and volatility wasn't calculated. * marks an adsorbed species, (g) a gas and (s) a solid. Formulas show which atoms are joined, and no multiple bonds.", "caveat": "In rev-vdW-DF2's tests of this slab with Cl, CO and an adatom, a finer k-mesh than the energies' moved an energy of adsorption by up to 0.01 eV (0.6%), a wider cell (where the site was the same) by 0.04 eV (2.1%), and more held layers by 0.06 eV (3.0%), where the percentages are of those energies' mean size. The clean slab has no moment in rev-vdW-DF2, but r²SCAN+rVV10 has a magnetic state that is 3 meV an atom lower, which isn't used.", "series": ["Thermal ALD on Rh(111) with O2 and then CH3OH, in which the metal's precursor changes", "Thermal ALD on Rh(111) from Rh(acac)(cod), in which the co-reactant changes", "Thermal ALD from Rh(acac)(cod) and O2 and then CH3OH, in which the film or its face changes"], "conditions": "Rh(acac)(cod) at 10 Pa for 2 s, then O2 at 100 Pa for 10 s, then CH3OH at 100 Pa for 10 s, each followed by 5 s in vacuum.", "method": {"slab": "The slab was cut from the crystal at rev-vdW-DF2's lattice (a = 3.811 Å), and is 6.6 Å thick, with its lowest 50% of atoms held.", "dft": "Plane-wave PAW DFT in our DFT code. Each adsorbed fragment and each step was calculated alone on a slab about 11 to 14 Å wide. Learned potentials proposed poses and paths, and rev-vdW-DF2 gave the structures and the adsorbates' harmonic vibrations. r²SCAN+rVV10, optB88-vdW and RPBE are single points on those. optB88-vdW is close kin to rev-vdW-DF2, so their agreement shows little. RPBE has no dispersion, and can leave a molecule unbound on those structures, which acts as a false barrier to its landing, so its kinetics means little for bulky precursors.", "network": "The steps were listed by rule: the loss of each ligand, the scissions of small fragments, chosen transfers of H and of ligands, and the ways to volatile products. A step outside that list may be faster. A metal complex or silane that any of our cycles doses is taken only in the pose in which it lands, even where a step makes it on the face. Some have a form that is lower by 0.2 to about 2 eV, so such a step can be far too slow. A larger ligand breaks down only by the one or two routes that a rough search with the learned potential PET-MAD found easiest, and takes H in one order. That choice matters: for one Ru precursor, adding other cycles' carbon fragments cut the growth 7 to 600 times, and the precursor's own deposition thousands of times.", "rates": "Harmonic transition-state theory, on the adsorbates' own modes less a saddle's lowest, with those under 50 cm⁻¹ raised to that, and ideal gases with their full entropy. There's no tunnelling, and equivalent paths count once. Diffusion and a molecule's landing in its adsorbed state are assumed to have no barrier. An atom joins or leaves a solid, with no barrier, as a bare adatom. On a flat face a lone one usually lies well above the solid, so the last ligand may leave more easily at a real step or island. A metal atom can also do so with one of the face's O, as at a kink, and in a further run with one halogen. Either can give etching, which may or may not be real. Where DFT's layers of a compound film's own elements, or of Al or Zn, gather into islands, atoms also pass straight between those and the solids, which can speed etching as well as growth, though a step's values are a lone adatom's. Other atoms first have to leave theirs.", "simulation": "Our own mean-field rate equations, with 15 sites a nm² and nothing fitted to measurements, ran from the clean face for up to 100 cycles. Residues can go on building up for thousands, so even a growth that isn't marked as still changing may later fall, or stop. By-products never return, one with a metal, Si or B but no C or H leaves no faster than its vapour pressure in that functional allows (where it isn't also a reactant, and the calculated solids and 100 Pa of O2 can make it up; RPBE's is often many powers of ten above the others', and can give false etching), and the face keeps its structure. In a cycle, residues stay on top and block the face, and a solid that their chemical potentials favour is only noted. The precursor was also run by itself, on the steps that all its cycles on this face share, and once more with its metal's carbides, nitrides, oxides and phosphides free to grow and one atomic layer of the film within reach. Any carbon of its own can also become graphite, with no barrier, in a third such run, and in no other. In those three its own O, and its N except on a nitride, are crowded as its other fragments are. No other solid has a surface of its own, so the model can miss the growth of an oxide that ends a real window. The cycles ended sooner only where they repeated exactly, or were very slow to integrate. Any others are marked as still changing if their deposit varied by over 5% plus 0.005 atoms a nm² in the last 30, unless they swing. A swing's mean can depend on the time steps. Bare foreign adatoms that are under 1e-20 a site name no solid, unless the face also holds islands of them, or bare carbon chains.", "crowding": "A fragment's binding weakens as in DFT's layers of it, or of one with the same two or more atoms other than H, and steeply beyond the densest, which a small cell can make too sharp for a large ligand. Any other, and NH3, is raised by the layer's spreading pressure times its van der Waals footprint, and if it's volatile by at most its binding. Any attraction in DFT's layers is left out, unless single atoms gather into islands. A gas with a calculated vapour pressure counts as volatile above 1e-4 Pa, a sharp switch that can itself start or stop the growth. Only this cycle's own layers lend their curves, so another cycle on this face may crowd the same fragment differently. A molecule that may lie on top of the layer takes almost no room, so one that evaporates slowly can pile up past a layer. A metal complex's saddle is raised as its reactants are, and any other by the mean of its two sides. There are no hydrogen bonds between unlike species, so NH3 and H2O are hindered too much. In 5678 of our rev-vdW-DF2 calculations of a fragment or a saddle in a layer of another, made after this rule was chosen, the mean rise was 0.52 eV, and 0.80 eV by this rule, whose mean error was 0.50 eV (77% of the rises' mean size). 40% of those layers were of O, CO, Cl or F, and 75% on pure metals. A full layer can jam, since a step's products need their whole size in it, which can give a false lack of growth. Growth can be very sensitive to those sizes: making one residue 7% smaller cut one cycle's a hundredfold, and giving fragments that differ only in H their own sizes, in place of one, moved some onsets by over 200 K, in several functionals alike. The model also assumes that H crowds only H, that bare metal atoms crowd only each other, that a co-reactant's own O, N, halogen, Si, B, Al or Zn species crowd only each other (but for O beside a halide or oxide precursor), and that all the rest crowd each other. In DFT's layers those groups do crowd each other. The assumption stands in for a real layer's defects and for reactions on top of it, so the groups' amounts can add up to more than a real face holds. One further run has a single group. Where a layer was calculated in two cells, and its lone fragment binds more strongly in the wider one than in the narrower, that gain counts as part of the crowding here, also for the fragments that take its curve, and so isn't in the printed steps."}, "checks_against_measurements": ["This model missed our pass mark against published processes (70% of each outcome right, and temperatures within 50 K, better than guessing their median and 75% in order). So did an earlier version, whose cases guided its changes. It ran at its own doses, on flat faces, and is fitted to no case, but wasn't built blind to any. Growth counted, self-limited or not, at any temperature that the paper tried, unless one foreign solid stayed favoured. The figures are rev-vdW-DF2's. Its new cases are too few for a pass. Of 6 processes that grew the metal, it grew it in 3, but all of those are just old cases with one more dose. In 6 that grew an oxide or a nitride, it grew no metal, but nothing else either. For 7 precursors, its temperatures of decomposition were a mean 219 K from the published ones (42% of the absolute temperature; +162 K with its sign), or 120 K (23%; +40 K) if their carbon can become graphite, against 85 K for guessing their median. Many of the published ones are only upper bounds, and one is disputed. On the old cases, which are no test of the changes, it grew the metal in 19 of the 24 that did (RPBE in 4, and rev-vdW-DF2 in 2 if every adsorbate crowds every other), and wrongly in 3 of the 11 that didn't. It was off by 78 K (16%; +58 K) in 18 lowest reported temperatures of growth, against 47 K for guessing, and by 267 K (50%; +255 K) in 8 of decomposition, or 126 K (24%; +37 K) with graphite, against 86 K. Temperatures outside 50 to 650 °C count as those ends, and without graphite 9 of the 15 precursors didn't decompose below 650 °C. Most of the processes that grew the metal burn the ligands of Ru, Rh or Ir, and none confirms the model's growth from a chloride, or of a silicide or an aluminide.", "Against the tabulated enthalpies of 26 whole reactions of 12 precursors (halides, carbonyls and RuO₄), for each molecule of precursor, the mean absolute error was 1.57 eV (47% of the mean size) in rev-vdW-DF2, 1.59 (47%) in r²SCAN+rVV10, 1.94 (57%) in optB88-vdW and 1.76 (52%) in RPBE. Every one was too far uphill in every method, so the methods' spread doesn't show this error. VASP repeated three of them in all but RPBE, and was a further 0.05 to 0.36 eV uphill (2% to 13% of the error). In rev-vdW-DF2, 93 differences between them of over 0.3 eV (5.1 on average) were 15% off, and 95% had the right sign. So rev-vdW-DF2 missed our pass mark (0.5 eV and 15%). For 3 that burn two precursors' ligands, the mean absolute error was 5.53 eV (8.9% of the mean size) in rev-vdW-DF2, 4.46 (7.1%) in r²SCAN+rVV10, 5.67 (9.1%) in optB88-vdW and 4.88 (7.8%) in RPBE. So rev-vdW-DF2 missed our pass mark (the same).", "Against 15 barriers of small molecules on Ru, Rh, Ir and NiAl, derived from measurements (three are those of functionals that match molecular beams, one of them RPBE), the mean absolute error was 0.41 eV (46% of the mean size) in rev-vdW-DF2, 0.50 (55%) in r²SCAN+rVV10, 0.35 (39%) in optB88-vdW and 0.16 (18%) in RPBE. On average rev-vdW-DF2 put the 7 from the gas 0.56 eV (77%) too low, the 5 splittings on the surface 0.29 eV (31%) too low and the 3 recombinations 0.28 eV (22%) too high. In rev-vdW-DF2, 29 differences between them of over 0.2 eV (0.87 on average) were 58% off, and 86% had the right sign. So rev-vdW-DF2 missed our pass mark (0.2 eV and 25%, with differences under 50% off and 85% right in sign). RPBE met it. Trends between faces are barely tested. No measured case had a halogen, a precursor or a large ligand, or was on Mo or a silicide.", "Against 9 binding energies of H, O and small molecules on Ru, Rh and Ir, derived from measurements, the mean absolute error was 0.33 eV (29% of the mean size) in rev-vdW-DF2, 0.49 (43%) in r²SCAN+rVV10, 0.33 (29%) in optB88-vdW and 0.29 (25%) in RPBE. In rev-vdW-DF2, all of them were too strong. RPBE's error is mostly that of NH₃ and two alkanes, which it binds too weakly or not at all. In rev-vdW-DF2, 7 differences between them of over 0.2 eV (0.61 on average) were 25% off, and 100% had the right sign. So rev-vdW-DF2 missed our pass mark (0.2 eV and 25%, with differences under 50% off and 85% right in sign). Trends between faces are barely tested. No measured case had a halogen, a precursor or a large ligand, or was on Mo or a compound."], "this_network": {"fragments": 109, "steps": {"with a saddle": 191, "with an estimated top": 7, "left out for want of a value": 1}, "layers": 12, "left_out": ["CH2* + O* → CH* + OH*"]}, "how_steps_are_given": "Each functional's list is the reaction energy and the barrier (electronic, in eV), and log10 of the rate constant per second at 200, 300 and 400 °C. All are for the bare face, and count from reactants that lie apart, so crowding changes them. A rate is the constant times each reactant's coverage, and a landing's is for one site at its dose's pressure. The bonds and the prefactor are rev-vdW-DF2's, and the prefactor goes with the electronic barrier at 300 °C. The lists of fastest steps rank only scissions, chosen transfers and desorption, and not additions or most other reverse steps, which may be faster.", "cycle": {"simulation": "rev-vdW-DF2's at 300 °C", "outcome": "self-limited growth", "its last cycle's balance for each Rh atom, to two figures, without traces but with side reactions, which an endless supply of gas can make huge": "Rh(acac)(cod)(g) + 50 CH3OH(g) + 16 O2(g) → Rh(s) + 16 CO2(g) + 47 CO(g) + 100 H2(g) + 5.9 H2O(g)", "route": "One closed route along that cycle's net flows, for one unit of Rh. Others run beside it, so its net reaction needn't be the balance. On balance this route takes up no CH3OH.", "net": {"reaction": "Rh(acac)(cod)(g) + 11 O2(g) → Rh(s) + 11 CO2(g) + 2 CO(g) + 19/2 H2(g)", "electronic energy, and free energy at 200, 300 and 400 °C with each gas at 1 bar, in eV": {"rev-vdW-DF2": [-39.58, -47.58, -48.9, -50.25], "r²SCAN+rVV10": [-38.09, -46.09, -47.41, -48.76], "optB88-vdW": [-39.95, -47.95, -49.27, -50.62], "RPBE": [-39.96, -47.96, -49.28, -50.63]}, "agreement": "The functionals agree on the sign at 300 °C, where they differ by up to 1.87 eV, or 4% of its mean size.", "by_other_methods": {"about": "Enthalpy at 298 K, partly from measurement. The gases and the solid's free atoms are in each method, in Gaussians, with rev-vdW-DF2's vibrations. The atoms condense by their elements' measured enthalpies of sublimation (CRC Handbook, 2000), and a compound forms from its elements in rev-vdW-DF2. It has no spin–orbit coupling, whose lowering of a heavy atom would put deposition further downhill. No rate or simulation uses it. Against the tabulated enthalpies of 12 reductions of gaseous halides and oxides by H₂, the mean absolute error was 0.46 eV (20% of the mean size) in ωB97M-V, 0.55 (23%) in ωB97M(2) and 0.35 (15%) in CCSD(T). So ωB97M-V missed our pass mark (0.5 eV and 15%). On the 26 reactions by which the slabs' methods were checked, the mean absolute error was 0.72 eV (21% of the mean size) in ωB97M-V, 0.85 (25%) in ωB97M(2) and 0.32 (9.4%) in CCSD(T). On the 3 that burn ligands, the mean absolute error was 1.68 eV (2.7% of the mean size) in ωB97M-V, 1.68 (2.7%) in ωB97M(2) and 0.32 (2.1%) in CCSD(T) (on the 1 that gave a value). No scored case had Rh or Ir.", "enthalpy_at_25_°C_eV": {"CCSD(T)": -43.95, "ωB97M-V": -43.23, "ωB97M(2)": -43.23}}}, "doses": [{"dose": "Rh(acac)(cod)", "sum": "Rh(acac)(cod)(g) → Rh(s) + CCHCHCHC* + 3/2 CCHCHC* + 2 CO(g) + 13/2 H2(g)", "steps": [{"step": "Rh(acac)(cod)(g) → Rh(acac)(cod)*", "rev-vdW-DF2": [-2.69, 0.0, 3.7, 3.6, 3.6], "r²SCAN+rVV10": [-3.38, 0.0, 3.7, 3.6, 3.6], "optB88-vdW": [-2.74, 0.0, 3.7, 3.6, 3.6], "RPBE": [0.5, 0.5, -8.7, -7.8, -7.1]}, {"step": "Rh(acac)(cod)* → Rh(cod)* + acac*", "rev-vdW-DF2": [0.01, 0.35, 10.0, 10.7, 11.2], "r²SCAN+rVV10": [0.12, 0.48, 8.7, 9.6, 10.3], "optB88-vdW": [0.04, 0.36, 9.9, 10.6, 11.1], "RPBE": [-0.37, 0.08, 12.9, 13.1, 13.1], "bonds_at_the_saddle": "Rh–O 3.06 Å", "log10_prefactor": 13.8}, {"step": "Rh(cod)* → Rh(cyclo[CH2CH2CHCHCH2CHCHCH])* + H*", "rev-vdW-DF2": [0.12, 0.98, 3.3, 4.9, 6.0], "r²SCAN+rVV10": [0.09, 0.9, 4.1, 5.5, 6.6], "optB88-vdW": [0.18, 1.06, 2.4, 4.2, 5.4], "RPBE": [0.2, 1.36, -0.8, 1.5, 3.2], "bonds_at_the_saddle": "C–H 1.18 Å", "log10_prefactor": 13.5}, {"step": "Rh(cyclo[CH2CH2CHCHCH2CHCHCH])* → Rh* + cyclo[CH2CH2CHCHCH2CHCHCH]*", "note": "Its top is the highest of several saddles.", "rev-vdW-DF2": [0.19, 1.14, 1.4, 3.3, 4.5], "r²SCAN+rVV10": [-0.02, 1.01, 2.8, 4.4, 5.5], "optB88-vdW": [0.3, 1.21, 0.6, 2.6, 4.0], "RPBE": [1.02, 1.96, -7.3, -4.0, -1.6], "bonds_at_the_saddle": "Rh–C 2.02 Å", "log10_prefactor": 13.3}, {"step": "cyclo[CH2CH2CHCHCH2CHCHCH]* → cyclo[CH2CHCHCHCH2CHCHCH]* + H*", "rev-vdW-DF2": [-0.43, 0.4, 9.9, 10.5, 10.9], "r²SCAN+rVV10": [-0.5, 0.38, 10.1, 10.6, 11.0], "optB88-vdW": [-0.34, 0.5, 8.9, 9.6, 10.2], "RPBE": [-0.25, 0.55, 8.4, 9.2, 9.8], "bonds_at_the_saddle": "C–H 1.48 Å", "log10_prefactor": 14.0}, {"step": "cyclo[CH2CHCHCHCH2CHCHCH]* → cyclo[CCHCH2CHCHCHCH2CH]* + H*", "rev-vdW-DF2": [0.06, 0.55, 8.6, 9.4, 10.0], "r²SCAN+rVV10": [0.03, 0.55, 8.5, 9.3, 9.9], "optB88-vdW": [0.13, 0.62, 7.8, 8.7, 9.4], "RPBE": [0.11, 0.61, 7.9, 8.8, 9.5], "bonds_at_the_saddle": "C–H 1.62 Å", "log10_prefactor": 14.2}, {"step": "cyclo[CCHCH2CHCHCHCH2CH]* → cyclo[CCCH2CHCHCHCH2CH]* + H*", "rev-vdW-DF2": [-0.12, 0.45, 9.4, 10.1, 10.5], "r²SCAN+rVV10": [-0.14, 0.46, 9.3, 10.0, 10.4], "optB88-vdW": [-0.06, 0.51, 8.8, 9.5, 10.1], "RPBE": [-0.08, 0.5, 8.9, 9.6, 10.1], "bonds_at_the_saddle": "C–H 1.57 Å", "log10_prefactor": 14.0}, {"step": "cyclo[CCCH2CHCHCHCH2CH]* → cyclo[CCCH2CHCHCCH2CH]* + H*", "rev-vdW-DF2": [-0.08, 0.58, 8.2, 9.0, 9.6], "r²SCAN+rVV10": [-0.11, 0.59, 8.0, 8.9, 9.5], "optB88-vdW": [0.08, 0.73, 6.6, 7.7, 8.5], "RPBE": [0.13, 0.79, 6.0, 7.2, 8.1], "bonds_at_the_saddle": "C–H 1.52 Å", "log10_prefactor": 14.1}, {"step": "cyclo[CCCH2CHCHCCH2CH]* → cyclo[CCCH2CHCHCCHCH]* + H*", "rev-vdW-DF2": [-0.29, 0.53, 9.0, 9.7, 10.3], "r²SCAN+rVV10": [-0.36, 0.49, 9.4, 10.1, 10.6], "optB88-vdW": [-0.18, 0.66, 7.6, 8.6, 9.3], "RPBE": [-0.19, 0.64, 7.9, 8.8, 9.5], "bonds_at_the_saddle": "C–H 1.49 Å", "log10_prefactor": 14.4}, {"step": "cyclo[CCCH2CHCHCCHCH]* → cyclo[CCCHCHCCHCHCH]* + H*", "rev-vdW-DF2": [-0.32, 0.69, 7.0, 8.1, 8.8], "r²SCAN+rVV10": [-0.42, 0.64, 7.4, 8.4, 9.2], "optB88-vdW": [-0.28, 0.76, 6.1, 7.4, 8.3], "RPBE": [-0.28, 0.75, 6.2, 7.5, 8.3], "bonds_at_the_saddle": "C–H 1.48 Å", "log10_prefactor": 14.1}, {"step": "cyclo[CCCHCHCCHCHCH]* → CCHCHCHCCHCHC*", "rev-vdW-DF2": [-0.56, 0.98, 3.1, 4.8, 6.1], "r²SCAN+rVV10": [-0.74, 0.96, 3.2, 4.9, 6.2], "optB88-vdW": [-0.52, 1.02, 2.5, 4.4, 5.7], "RPBE": [-0.53, 1.0, 2.8, 4.6, 5.9], "bonds_at_the_saddle": "C–C 1.95 Å", "log10_prefactor": 13.4}, {"step": "acac* → CH3C(O)CHC(CH2)O* + H*", "rev-vdW-DF2": [-0.29, 0.39, 10.5, 11.1, 11.4], "r²SCAN+rVV10": [-0.41, 0.32, 11.2, 11.6, 11.9], "optB88-vdW": [-0.25, 0.46, 9.8, 10.4, 10.9], "RPBE": [-0.26, 0.43, 10.1, 10.7, 11.2], "bonds_at_the_saddle": "C–H 1.42 Å", "log10_prefactor": 14.5}, {"step": "CH3C(O)CHC(CH2)O* → CH2C(O)CHC(CH2)O* + H*", "rev-vdW-DF2": [-0.4, 0.26, 10.7, 10.9, 11.1], "r²SCAN+rVV10": [-0.52, 0.2, 11.3, 11.4, 11.6], "optB88-vdW": [-0.29, 0.39, 9.3, 9.8, 10.2], "RPBE": [-0.12, 0.52, 7.9, 8.7, 9.2], "bonds_at_the_saddle": "C–H 1.44 Å", "log10_prefactor": 13.2}, {"step": "CH2C(O)CHC(CH2)O* → CH2C(O)CHC(CH)O* + H*", "rev-vdW-DF2": [0.54, 1.13, 3.2, 5.1, 6.4], "r²SCAN+rVV10": [0.63, 1.24, 2.0, 4.1, 5.5], "optB88-vdW": [0.62, 1.2, 2.4, 4.4, 5.8], "RPBE": [0.38, 0.99, 4.7, 6.3, 7.4], "bonds_at_the_saddle": "C–H 1.58 Å", "log10_prefactor": 15.0}, {"step": "CH2C(O)CHC(CH)O* → CH2C(O)CHCO* + CH*", "rev-vdW-DF2": [-0.68, 0.52, 7.8, 8.7, 9.4], "r²SCAN+rVV10": [-0.86, 0.52, 7.8, 8.7, 9.4], "optB88-vdW": [-0.59, 0.6, 7.0, 8.1, 8.8], "RPBE": [-0.45, 0.65, 6.4, 7.6, 8.4], "bonds_at_the_saddle": "C–C 1.82 Å", "log10_prefactor": 13.3}, {"step": "CCHCHCHCCHCHC* → CCHCHCHC* + CHCHC*", "rev-vdW-DF2": [0.22, 1.32, 0.3, 2.7, 4.4], "r²SCAN+rVV10": [0.16, 1.37, -0.3, 2.2, 4.0], "optB88-vdW": [0.2, 1.28, 0.7, 3.0, 4.7], "RPBE": [0.06, 1.23, 1.3, 3.5, 5.1], "bonds_at_the_saddle": "C–C 2.01 Å", "log10_prefactor": 14.3}, {"step": "CH2C(O)CHCO* → CH2C(CH)O* + CO*", "rev-vdW-DF2": [-0.26, 0.82, 5.4, 6.9, 7.9], "r²SCAN+rVV10": [-0.28, 0.91, 4.4, 6.1, 7.3], "optB88-vdW": [-0.23, 0.81, 5.5, 7.0, 8.0], "RPBE": [-0.44, 0.6, 7.7, 8.8, 9.6], "bonds_at_the_saddle": "C–C 1.83 Å", "log10_prefactor": 14.1}, {"step": "CH2C(CH)O* → CH2C(C)O* + H*", "rev-vdW-DF2": [-0.1, 0.45, 10.3, 10.9, 11.4], "r²SCAN+rVV10": [-0.17, 0.56, 9.1, 10.0, 10.6], "optB88-vdW": [-0.02, 0.47, 10.1, 10.8, 11.3], "RPBE": [-0.04, 0.23, 12.6, 12.9, 13.1], "bonds_at_the_saddle": "C–H 1.55 Å", "log10_prefactor": 14.9}, {"step": "CH2C(C)O* → CH2CO* + C*", "rev-vdW-DF2": [-0.29, 0.55, 8.4, 9.3, 10.0], "r²SCAN+rVV10": [-0.39, 0.65, 7.3, 8.5, 9.3], "optB88-vdW": [-0.27, 0.54, 8.5, 9.4, 10.1], "RPBE": [-0.27, 0.39, 10.1, 10.8, 11.2], "bonds_at_the_saddle": "C–C 1.99 Å", "log10_prefactor": 14.2}, {"step": "CH2CO* → CHCO* + H*", "rev-vdW-DF2": [-0.17, 0.5, 9.6, 10.3, 10.8], "r²SCAN+rVV10": [-0.14, 0.56, 8.9, 9.7, 10.3], "optB88-vdW": [-0.12, 0.55, 9.0, 9.8, 10.4], "RPBE": [-0.26, 0.4, 10.6, 11.2, 11.6], "bonds_at_the_saddle": "C–H 1.54 Å", "log10_prefactor": 14.7}, {"step": "CHCO* → CO* + CH*", "rev-vdW-DF2": [-1.19, 0.24, 11.0, 11.4, 11.7], "r²SCAN+rVV10": [-1.33, 0.2, 11.4, 11.8, 12.0], "optB88-vdW": [-1.13, 0.32, 10.1, 10.7, 11.0], "RPBE": [-1.11, 0.31, 10.2, 10.8, 11.1], "bonds_at_the_saddle": "C–C 1.59 Å", "log10_prefactor": 13.5}, {"step": "CO* → CO(g)", "times": "2", "rev-vdW-DF2": [2.1, 2.1, -5.7, -1.9, 0.7], "r²SCAN+rVV10": [2.3, 2.3, -7.8, -3.7, -0.8], "optB88-vdW": [2.0, 2.0, -4.6, -1.0, 1.5], "RPBE": [1.58, 1.58, -0.2, 2.7, 4.6], "log10_prefactor": 16.6}, {"step": "2 CH* → C2H2*", "times": "1/2", "rev-vdW-DF2": [0.46, 1.14, 0.6, 2.8, 4.3], "r²SCAN+rVV10": [0.57, 1.21, -0.1, 2.1, 3.7], "optB88-vdW": [0.4, 1.13, 0.7, 2.9, 4.4], "RPBE": [0.4, 1.13, 0.8, 2.9, 4.4], "bonds_at_the_saddle": "C–C 2.31 Å", "log10_prefactor": 12.8}, {"step": "C2H2* → CHC* + H*", "times": "1/2", "rev-vdW-DF2": [0.27, 0.97, 4.6, 6.2, 7.3], "r²SCAN+rVV10": [0.17, 0.93, 5.1, 6.6, 7.7], "optB88-vdW": [0.4, 1.09, 3.3, 5.1, 6.4], "RPBE": [0.39, 1.09, 3.3, 5.1, 6.4], "bonds_at_the_saddle": "C–H 1.61 Å", "log10_prefactor": 14.7}, {"step": "CHC* + CH* → CHCHC*", "times": "1/2", "rev-vdW-DF2": [0.07, 1.21, 0.1, 2.3, 3.9], "r²SCAN+rVV10": [0.16, 1.35, -1.4, 1.2, 2.9], "optB88-vdW": [0.0, 1.17, 0.5, 2.7, 4.2], "RPBE": [0.01, 1.19, 0.3, 2.5, 4.1], "bonds_at_the_saddle": "C–C 2.00 Å", "log10_prefactor": 13.0}, {"step": "CHCHC* + CH* → CHCHCHC*", "times": "1/2", "rev-vdW-DF2": [0.0, 0.92, 3.0, 4.7, 5.9], "r²SCAN+rVV10": [0.09, 1.05, 1.6, 3.6, 5.0], "optB88-vdW": [0.0, 0.94, 2.7, 4.5, 5.7], "RPBE": [0.01, 0.95, 2.7, 4.5, 5.7], "bonds_at_the_saddle": "C–C 1.94 Å", "log10_prefactor": 12.8}, {"step": "CHCHCHC* → CCHCHC* + H*", "times": "1/2", "rev-vdW-DF2": [-0.25, 0.33, 10.8, 11.2, 11.5], "r²SCAN+rVV10": [-0.31, 0.3, 11.0, 11.4, 11.7], "optB88-vdW": [-0.21, 0.38, 10.2, 10.7, 11.1], "RPBE": [-0.23, 0.36, 10.4, 10.9, 11.3], "bonds_at_the_saddle": "C–H 1.57 Å", "log10_prefactor": 14.1}, {"step": "CHCHC* + C* → CCHCHC*", "rev-vdW-DF2": [-0.54, 0.99, 2.3, 4.2, 5.5], "r²SCAN+rVV10": [-0.39, 1.15, 0.7, 2.8, 4.3], "optB88-vdW": [-0.56, 1.0, 2.2, 4.1, 5.4], "RPBE": [-0.59, 0.99, 2.4, 4.2, 5.5], "bonds_at_the_saddle": "C–C 2.08 Å", "log10_prefactor": 12.9}, {"step": "2 H* → H2*, with no saddle by assumption", "times": "13/2", "note": "Many starts of H2* fell apart as they relaxed on the learned potential PET-MAD, so the simulation lets it split and rejoin with no saddle, beside any path that has one. DFT didn't test that.", "reaction_energy_eV": {"rev-vdW-DF2": 0.57, "r²SCAN+rVV10": 0.62, "optB88-vdW": 0.53, "RPBE": 0.53}}, {"step": "H2* → H2(g)", "times": "13/2", "rev-vdW-DF2": [0.47, 0.47, 9.4, 10.2, 10.7], "r²SCAN+rVV10": [0.65, 0.65, 7.4, 8.6, 9.3], "optB88-vdW": [0.39, 0.39, 10.3, 10.9, 11.3], "RPBE": [0.22, 0.22, 12.0, 12.3, 12.6], "log10_prefactor": 14.3}, {"step": "Rh* → Rh(s)", "reaction_energy_eV": {"rev-vdW-DF2": -1.55, "r²SCAN+rVV10": -1.62, "optB88-vdW": -1.47, "RPBE": -1.36}}]}, {"dose": "O2", "sum": "CCHCHCHC* + 3/2 CCHCHC* + 11 O2(g) → 11 CO2(g) + 3 H2(g)", "steps": [{"step": "O2(g) → O2*", "times": "11", "rev-vdW-DF2": [-1.7, 0.0, 5.2, 5.1, 5.1], "r²SCAN+rVV10": [-1.71, 0.0, 5.2, 5.1, 5.1], "optB88-vdW": [-1.73, 0.0, 5.2, 5.1, 5.1], "RPBE": [-0.92, 0.0, 5.2, 5.1, 5.1]}, {"step": "O2* → 2 O*", "times": "11", "rev-vdW-DF2": [-2.72, 0.09, 12.3, 12.4, 12.5], "r²SCAN+rVV10": [-2.93, 0.15, 11.6, 11.9, 12.0], "optB88-vdW": [-2.72, 0.08, 12.4, 12.5, 12.6], "RPBE": [-2.58, 0.11, 12.0, 12.2, 12.3], "bonds_at_the_saddle": "O–O 1.65 Å", "log10_prefactor": 13.2}, {"step": "CCHCHCHC* + O* → CCHCHCHCO*", "rev-vdW-DF2": [0.28, 1.66, -4.6, -1.5, 0.6], "r²SCAN+rVV10": [0.32, 1.81, -6.2, -2.8, -0.5], "optB88-vdW": [0.32, 1.68, -4.8, -1.7, 0.5], "RPBE": [0.29, 1.7, -5.0, -1.9, 0.4], "bonds_at_the_saddle": "C–O 1.89 Å", "log10_prefactor": 13.1}, {"step": "CCHCHCHCO* → CHCHCHC* + CO*", "rev-vdW-DF2": [-0.66, 0.7, 6.7, 8.0, 8.8], "r²SCAN+rVV10": [-0.68, 0.77, 6.0, 7.3, 8.3], "optB88-vdW": [-0.6, 0.71, 6.6, 7.9, 8.8], "RPBE": [-0.77, 0.53, 8.6, 9.5, 10.1], "bonds_at_the_saddle": "C–C 1.82 Å", "log10_prefactor": 14.1}, {"step": "CHCHCHC* → CCHCHC* + H*", "values": "as above"}, {"step": "CCHCHC* + O* → CCHCHCO*", "times": "5/2", "rev-vdW-DF2": [0.0, 1.73, -4.7, -1.5, 0.8], "r²SCAN+rVV10": [0.07, 1.94, -6.9, -3.3, -0.8], "optB88-vdW": [-0.02, 1.65, -3.8, -0.8, 1.4], "RPBE": [-0.1, 1.61, -3.4, -0.4, 1.7], "bonds_at_the_saddle": "C–O 1.89 Å", "log10_prefactor": 13.8}, {"step": "CCHCHCO* → CHCHC* + CO*", "times": "5/2", "rev-vdW-DF2": [-0.43, 0.87, 4.9, 6.5, 7.6], "r²SCAN+rVV10": [-0.47, 0.92, 4.3, 6.0, 7.2], "optB88-vdW": [-0.42, 0.87, 4.9, 6.5, 7.6], "RPBE": [-0.56, 0.68, 6.9, 8.1, 9.0], "bonds_at_the_saddle": "C–C 1.80 Å", "log10_prefactor": 14.1}, {"step": "CHCHC* → CCHC* + H*", "times": "5/2", "rev-vdW-DF2": [0.23, 0.75, 6.4, 7.6, 8.4], "r²SCAN+rVV10": [0.19, 0.75, 6.4, 7.6, 8.4], "optB88-vdW": [0.32, 0.84, 5.5, 6.8, 7.8], "RPBE": [0.29, 0.81, 5.8, 7.1, 8.0], "bonds_at_the_saddle": "C–H 1.63 Å", "log10_prefactor": 14.2}, {"step": "CCHC* → CHC* + C*", "times": "5/2", "rev-vdW-DF2": [-0.02, 1.13, 2.1, 4.2, 5.6], "r²SCAN+rVV10": [-0.18, 1.13, 2.2, 4.2, 5.6], "optB88-vdW": [0.04, 1.13, 2.2, 4.2, 5.6], "RPBE": [0.07, 1.18, 1.6, 3.7, 5.2], "bonds_at_the_saddle": "C–C 2.15 Å", "log10_prefactor": 14.1}, {"step": "CHC* → CH* + C*", "times": "5/2", "rev-vdW-DF2": [-0.45, 0.87, 3.6, 5.2, 6.3], "r²SCAN+rVV10": [-0.57, 0.85, 3.9, 5.4, 6.5], "optB88-vdW": [-0.45, 0.86, 3.7, 5.2, 6.3], "RPBE": [-0.42, 0.87, 3.6, 5.1, 6.3], "bonds_at_the_saddle": "C–C 2.29 Å", "log10_prefactor": 12.8}, {"step": "CH* + O* → HCO*", "times": "5/2", "rev-vdW-DF2": [0.4, 1.68, -4.6, -1.5, 0.7], "r²SCAN+rVV10": [0.52, 1.84, -6.3, -2.9, -0.4], "optB88-vdW": [0.36, 1.69, -4.6, -1.5, 0.7], "RPBE": [0.28, 1.66, -4.4, -1.3, 0.9], "bonds_at_the_saddle": "C–O 1.81 Å", "log10_prefactor": 13.3}, {"step": "HCO* → CO* + H*", "times": "5/2", "rev-vdW-DF2": [-1.08, 0.34, 10.3, 10.8, 11.2], "r²SCAN+rVV10": [-1.15, 0.31, 10.7, 11.2, 11.5], "optB88-vdW": [-1.01, 0.39, 9.8, 10.4, 10.9], "RPBE": [-1.15, 0.35, 10.2, 10.8, 11.2], "bonds_at_the_saddle": "C–H 1.19 Å", "log10_prefactor": 13.9}, {"step": "C* + O* → CO*", "times": "5", "rev-vdW-DF2": [-0.96, 1.84, -6.1, -2.7, -0.3], "r²SCAN+rVV10": [-0.79, 2.03, -8.2, -4.4, -1.8], "optB88-vdW": [-1.0, 1.84, -6.1, -2.7, -0.3], "RPBE": [-1.24, 1.8, -5.7, -2.4, 0.0], "bonds_at_the_saddle": "C–O 1.86 Å", "log10_prefactor": 13.5}, {"step": "CO* + O* → CO2*", "times": "11", "rev-vdW-DF2": [0.95, 1.43, -2.1, 0.6, 2.5], "r²SCAN+rVV10": [1.12, 1.54, -3.2, -0.3, 1.7], "optB88-vdW": [0.86, 1.39, -1.6, 1.0, 2.9], "RPBE": [0.38, 1.36, -1.2, 1.3, 3.1], "bonds_at_the_saddle": "O–C 1.78 Å", "log10_prefactor": 13.2}, {"step": "CO2* → CO2(g)", "times": "11", "rev-vdW-DF2": [0.17, 0.17, 12.3, 12.4, 12.5], "r²SCAN+rVV10": [0.27, 0.27, 11.3, 11.6, 11.8], "optB88-vdW": [0.23, 0.23, 11.7, 11.9, 12.1], "RPBE": [-0.11, 0.0, 13.0, 13.1, 13.1], "log10_prefactor": 14.0}, {"step": "2 H* → H2*, with no saddle by assumption", "times": "3", "values": "as above"}, {"step": "H2* → H2(g)", "times": "3", "values": "as above"}]}]}, "competing_reactions": {"fastest_steps_of_each_reactant_and_ligand": {"Rh(acac)(cod)*": [{"step": "Rh(acac)(cod)* → Rh(cod)* + acac*", "values": "as above"}, {"step": "Rh(acac)(cod)* → Rh(CH3C(O)CHC(CH2)O)(cod)* + H*", "rev-vdW-DF2": [-0.3, 0.44, 9.5, 10.1, 10.5], "r²SCAN+rVV10": [-0.43, 0.38, 10.1, 10.6, 11.0], "optB88-vdW": [-0.22, 0.55, 8.4, 9.2, 9.8], "RPBE": [-0.17, 0.55, 8.3, 9.1, 9.7], "bonds_at_the_saddle": "C–H 1.40 Å", "log10_prefactor": 14.0}, {"step": "Rh(acac)(cod)* → Rh(cyclo[CH2CH2CHCHCH2CHCHCH])(acac)* + H*", "rev-vdW-DF2": [-0.28, 0.74, 6.5, 7.6, 8.4], "r²SCAN+rVV10": [-0.43, 0.71, 6.8, 7.8, 8.6], "optB88-vdW": [-0.13, 0.89, 4.9, 6.2, 7.2], "RPBE": [0.23, 1.06, 3.1, 4.8, 6.0], "bonds_at_the_saddle": "C–H 1.54 Å", "log10_prefactor": 14.1}, {"step": "Rh(acac)(cod)* → Rh(acac)(cod)(g)", "rev-vdW-DF2": [2.69, 2.69, -8.6, -3.6, -0.1], "r²SCAN+rVV10": [3.38, 3.38, -16.0, -9.6, -5.2], "optB88-vdW": [2.74, 2.74, -9.2, -4.1, -0.5], "RPBE": [-0.5, 0.0, 13.0, 13.1, 13.1], "log10_prefactor": 20.0}], "O2*": [{"step": "O2* → 2 O*", "values": "as above"}, {"step": "O2* → O2(g)", "rev-vdW-DF2": [1.7, 1.7, -1.0, 2.1, 4.2], "r²SCAN+rVV10": [1.71, 1.71, -1.1, 2.0, 4.1], "optB88-vdW": [1.73, 1.73, -1.3, 1.8, 3.9], "RPBE": [0.92, 0.92, 7.3, 8.9, 10.0], "log10_prefactor": 17.0}], "CH3OH*": [{"step": "CH3OH* → CH3OH(g)", "rev-vdW-DF2": [0.66, 0.66, 9.6, 10.7, 11.4], "r²SCAN+rVV10": [0.82, 0.82, 7.9, 9.2, 10.1], "optB88-vdW": [0.7, 0.7, 9.2, 10.3, 11.1], "RPBE": [0.03, 0.03, 13.0, 13.1, 13.1], "log10_prefactor": 16.5}, {"step": "acac* + CH3OH* → Hacac* + CH3O*", "rev-vdW-DF2": [-0.09, 0.21, 9.6, 9.9, 10.1], "r²SCAN+rVV10": [-0.12, 0.2, 9.8, 10.0, 10.2], "optB88-vdW": [-0.05, 0.22, 9.6, 9.8, 10.0], "RPBE": [0.11, 0.47, 6.9, 7.6, 8.1], "bonds_at_the_saddle": "O–H 1.90 Å, O–H 1.01 Å", "log10_prefactor": 11.8}, {"step": "CH3OH* → CH2OH* + H*", "rev-vdW-DF2": [-0.13, 0.68, 6.4, 7.4, 8.1], "r²SCAN+rVV10": [-0.22, 0.65, 6.8, 7.7, 8.4], "optB88-vdW": [-0.04, 0.79, 5.2, 6.4, 7.3], "RPBE": [0.12, 0.89, 4.1, 5.5, 6.5], "bonds_at_the_saddle": "C–H 1.47 Å", "log10_prefactor": 13.4}], "acac*": [{"step": "acac* → CH3C(O)CHC(CH2)O* + H*", "values": "as above"}, {"step": "acac* + CH3OH* → Hacac* + CH3O*", "values": "as above"}, {"step": "acac* + O* → CH3C(O)CHC(CH2)O* + OH*", "rev-vdW-DF2": [0.0, 1.11, 3.2, 5.0, 6.3], "r²SCAN+rVV10": [-0.12, 1.1, 3.3, 5.1, 6.4], "optB88-vdW": [0.01, 1.17, 2.5, 4.4, 5.8], "RPBE": [0.04, 1.17, 2.6, 4.5, 5.9], "bonds_at_the_saddle": "C–H 1.43 Å, H–O 1.35 Å", "log10_prefactor": 14.8}], "cod*": [{"step": "cod* → cyclo[CH2CH2CHCHCH2CHCHCH]* + H*", "rev-vdW-DF2": [-0.63, 0.23, 11.5, 11.7, 11.9], "r²SCAN+rVV10": [-0.7, 0.22, 11.5, 11.7, 11.9], "optB88-vdW": [-0.54, 0.31, 10.6, 11.0, 11.3], "RPBE": [-0.46, 0.35, 10.1, 10.6, 11.0], "bonds_at_the_saddle": "C–H 1.33 Å", "log10_prefactor": 13.7}, {"step": "cod* + O* → cyclo[CH2CH2CHCHCH2CHCHCH]* + OH*", "rev-vdW-DF2": [-0.34, 1.02, 3.6, 5.3, 6.5], "r²SCAN+rVV10": [-0.41, 1.09, 2.9, 4.7, 6.0], "optB88-vdW": [-0.29, 1.12, 2.6, 4.4, 5.8], "RPBE": [-0.16, 1.18, 1.9, 3.9, 5.3], "bonds_at_the_saddle": "C–H 1.42 Å, H–O 1.44 Å", "log10_prefactor": 14.3}, {"step": "cod* → cod(g)", "rev-vdW-DF2": [2.06, 2.06, -3.5, 0.4, 3.1], "r²SCAN+rVV10": [2.57, 2.57, -9.0, -4.1, -0.8], "optB88-vdW": [1.95, 1.95, -2.3, 1.3, 3.9], "RPBE": [-0.06, 0.0, 13.0, 13.1, 13.1], "log10_prefactor": 18.5}]}, "the_precursor_alone": {"about": "One dose and purge of the precursor on the clean face at 400 °C, in rev-vdW-DF2's simulation.", "gases_given_off_less_taken_up_per_nm2": {"H2(g)": 11, "CO(g)": 3.3, "Rh(acac)(cod)(g)": -1.7}, "left_on_each_nm2": {"CCHCHC*": 2.9, "CCHCHCHC*": 1.4}, "one_of_its_routes": "Rh(acac)(cod)(g) → Rh(s) + CCHCHCHC* + 3/2 CCHCHC* + 2 CO(g) + 13/2 H2(g)", "steps": [{"step": "Rh(acac)(cod)(g) → Rh(acac)(cod)*", "values": "as above"}, {"step": "Rh(acac)(cod)* → Rh(cod)* + acac*", "values": "as above"}, {"step": "Rh(cod)* → Rh(cyclo[CH2CH2CHCHCH2CHCHCH])* + H*", "values": "as above"}, {"step": "Rh(cyclo[CH2CH2CHCHCH2CHCHCH])* → Rh* + cyclo[CH2CH2CHCHCH2CHCHCH]*", "values": "as above"}, {"step": "cyclo[CH2CH2CHCHCH2CHCHCH]* → cyclo[CH2CHCHCHCH2CHCHCH]* + H*", "values": "as above"}, {"step": "cyclo[CH2CHCHCHCH2CHCHCH]* → cyclo[CCHCH2CHCHCHCH2CH]* + H*", "values": "as above"}, {"step": "cyclo[CCHCH2CHCHCHCH2CH]* → cyclo[CCCH2CHCHCHCH2CH]* + H*", "values": "as above"}, {"step": "cyclo[CCCH2CHCHCHCH2CH]* → cyclo[CCCH2CHCHCCH2CH]* + H*", "values": "as above"}, {"step": "cyclo[CCCH2CHCHCCH2CH]* → cyclo[CCCH2CHCHCCHCH]* + H*", "values": "as above"}, {"step": "cyclo[CCCH2CHCHCCHCH]* → cyclo[CCCHCHCCHCHCH]* + H*", "values": "as above"}, {"step": "cyclo[CCCHCHCCHCHCH]* → CCHCHCHCCHCHC*", "values": "as above"}, {"step": "acac* → CH3C(O)CHC(CH2)O* + H*", "values": "as above"}, {"step": "CH3C(O)CHC(CH2)O* → CH2C(O)CHC(CH2)O* + H*", "values": "as above"}, {"step": "CH2C(O)CHC(CH2)O* → CH2C(O)CHC(CH)O* + H*", "values": "as above"}, {"step": "CH2C(O)CHC(CH)O* → CH2C(O)CHCO* + CH*", "values": "as above"}, {"step": "CCHCHCHCCHCHC* → CCHCHCHC* + CHCHC*", "values": "as above"}, {"step": "CH2C(O)CHCO* → CH2C(CH)O* + CO*", "values": "as above"}, {"step": "CH2C(CH)O* → CH2C(C)O* + H*", "values": "as above"}, {"step": "CH2C(C)O* → CH2CO* + C*", "values": "as above"}, {"step": "CH2CO* → CHCO* + H*", "values": "as above"}, {"step": "CHCO* → CO* + CH*", "values": "as above"}, {"step": "CO* → CO(g)", "times": "2", "values": "as above"}, {"step": "2 CH* → C2H2*", "times": "1/2", "values": "as above"}, {"step": "C2H2* → CHC* + H*", "times": "1/2", "values": "as above"}, {"step": "CHC* + CH* → CHCHC*", "times": "1/2", "values": "as above"}, {"step": "CHCHC* + CH* → CHCHCHC*", "times": "1/2", "values": "as above"}, {"step": "CHCHCHC* → CCHCHC* + H*", "times": "1/2", "values": "as above"}, {"step": "CHCHC* + C* → CCHCHC*", "values": "as above"}, {"step": "2 H* → H2*, with no saddle by assumption", "times": "13/2", "values": "as above"}, {"step": "H2* → H2(g)", "times": "13/2", "values": "as above"}, {"step": "Rh* → Rh(s)", "values": "as above"}]}, "by_thermodynamics": {"about": "Each reactant's most favourable overall reaction by itself or with the film, whatever its rate, among the calculated solids and this network's gases, by rev-vdW-DF2's free energy at 300 °C.", "Rh(acac)(cod)": {"reaction": "Rh(acac)(cod)(g) → Rh(s) + 29/4 C(s) + CO2(g) + 19/4 CH4(g)", "electronic energy, and free energy at 200, 300 and 400 °C with each gas at 1 bar, in eV": {"rev-vdW-DF2": [-4.42, -7.87, -8.51, -9.13], "r²SCAN+rVV10": [-4.42, -7.87, -8.51, -9.14], "optB88-vdW": [-4.48, -7.93, -8.57, -9.19], "RPBE": [-4.36, -7.81, -8.45, -9.07]}, "agreement": "The functionals agree on the sign at 300 °C, where they differ by up to 0.12 eV, or 1% of its mean size."}, "O2": {"reaction": "Rh(s) + O2(g) → RhO2(s)", "electronic energy, and free energy at 200, 300 and 400 °C with each gas at 1 bar, in eV": {"rev-vdW-DF2": [-2.83, -1.84, -1.65, -1.45], "r²SCAN+rVV10": [-3.03, -2.04, -1.85, -1.66], "optB88-vdW": [-3.05, -2.07, -1.87, -1.68], "RPBE": [-1.83, -0.85, -0.65, -0.46]}, "agreement": "The functionals agree on the sign at 300 °C, where they differ by up to 1.22 eV, or 81% of its mean size."}, "CH3OH": {"reaction": "CH3OH(g) → 1/4 CO2(g) + 3/4 CH4(g) + 1/2 H2O(g)", "electronic energy, and free energy at 200, 300 and 400 °C with each gas at 1 bar, in eV": {"rev-vdW-DF2": [-0.68, -0.99, -1.04, -1.09], "r²SCAN+rVV10": [-0.7, -1.01, -1.06, -1.11], "optB88-vdW": [-0.68, -0.99, -1.04, -1.1], "RPBE": [-0.78, -1.09, -1.15, -1.2]}, "agreement": "The functionals agree on the sign at 300 °C, where they differ by up to 0.11 eV, or 10% of its mean size."}}, "decomposition_in_the_gas": {"method": "Single points in Gaussian bases in our DFT code, on PBE0-D3(BJ) structures, for the single steps that a search with the learned potential OrbMol-v2 found likeliest. Saddles have transition-state theory's rates, and bonds that break without one a ceiling, from rejoining at every collision. The rates are for 10 Pa of the vapour in 100 Pa of N2, and are forward ones alone, so less is lost where the products rejoin. Surfaces, chains and routes of several steps aren't counted, and can be far faster. Against 5 measured rates of silanes' and aluminium alkyls' eliminations at high pressure, the rates were off by a mean factor of 18.1 in ωB97M-V, 19.8 in PBE0-D3(BJ) and 86.0 in r²SCAN-D4. As free-energy barriers, in ωB97M-V, 8 differences between them of over 0.2 eV (0.68 on average) were 29% off, and 100% had the right sign. So ωB97M-V missed our pass mark (tenfold, with differences under 50% off and 85% right in sign). No transition metal's rate was checked, nor the slowing at low pressure. These rates aren't in the simulation.", "Rh(acac)(cod)": {"fastest_at_400_°C": "Rh(acac)(cod) → Rh(CH3)(cod) + CH3C(O)CHCO", "doubts": ["A cyclic diene can pass its hydrogens to the metal and on to another ligand, or lose them as H2, in several steps, which the total lacks."], "log10 of a ceiling on the calculated channels' forward rate per second at 200, 300 and 400 °C": {"ωB97M-V": [-12.1, -6.2, -2.0], "PBE0-D3(BJ)": [-12.2, -6.2, -2.1], "r²SCAN-D4": [-12.0, -6.1, -1.9], "ωB97M(2)": [-13.1, -7.0, -2.7], "CCSD(T)": [-12.6, -6.6, -2.4]}}, "O2": {"fastest_at_400_°C": "O2 → 2 O", "log10 of a ceiling on the calculated channels' forward rate per second at 200, 300 and 400 °C": {"ωB97M-V": [-48.3, -38.7, -32.0], "PBE0-D3(BJ)": [-49.1, -39.4, -32.5], "r²SCAN-D4": [-51.4, -41.2, -34.1], "ωB97M(2)": [-47.9, -38.4, -31.7], "CCSD(T)": [-45.8, -36.6, -30.2]}}, "CH3OH": {"fastest_at_400_°C": "CH3OH → CH3 + OH", "log10 of a ceiling on the calculated channels' forward rate per second at 200, 300 and 400 °C": {"ωB97M-V": [-27.2, -20.1, -15.0], "PBE0-D3(BJ)": [-26.3, -19.3, -14.4], "r²SCAN-D4": [-24.5, -17.9, -13.2], "ωB97M(2)": [-27.5, -20.3, -15.2], "CCSD(T)": [-26.8, -19.7, -14.8]}}}}, "simulated_growth": {"about": "Simulated every 25 °C. Growth is the metal's atoms a nm² in the last cycle, and counts from 0.15. It's unlimited, as in chemical vapour deposition, if it's over 30 or if a dose of the precursor by itself still deposits over a quarter as much after 200 to 1,900 s of it, on the shared steps, which lack any traps or routes that this cycle's add. That deposit may then still be changing, by tenfold or more. What one reactant deposits otherwise is named at about that share, and etching is a net loss of the metal. Such rates assume an endless supply of gas. Self-limited growth needn't be saturated, since the cycle may clear the residues that stop a reactant by itself. A window is where growth is self-limited, the metal's share of the deposit is within 9 at.% of the film's, the precursor doesn't go on depositing with its residues, and no foreign solid is named. One is named only if it's favoured at the end of every dose (in unlimited growth, of the precursor's), among the elements and the incomplete set of compounds, nearly all binary, that were calculated. The face also has to hold over one atom a nm² of each of its foreign elements, even if only in whole ligands, so a solid may be favoured within a window too. Of several, the one that gains most for each of its atoms is named, though another may be more stable. Wherever growth passed those tests as self-limited, up to five cycles were also run with the precursor's dose 100 times as long, and likewise with that of any co-reactant with Al or Zn. The precursor's part of a deposit is its metal, and that co-reactant's is all the rest. Unless that part was then under 4.5 atoms a nm², or under 7.5 times the usual growth, whole runs followed with the dose 10 and 100 times as long, and one that swings gives its mean. A rise from one length to the next is steep if each usual dose's length adds over 0.15 atoms a nm², and over a quarter of the usual growth. Growth doesn't count as self-limited where that part passes 45 atoms a nm² (80 for the precursor on a metal, with a co-reactant of Si or B, or with one of Al or Zn where the precursor alone deposits under 0.15) with or after a steep rise, even if it then levels off. Where the hundredfold dose gave under 45, but over 13.5 and over 22.5 times the usual growth, a dose 1,000 times as long was run too, which counts only if its own rise is steep. All those runs start from the clean face, which a longer dose can poison sooner, so a rise can be missed. The amounts are given up to 400 °C, and not for the further runs. All four functionals put every checked deposition from a halide, a carbonyl or RuO4 too far uphill, by about half of its enthalpy's mean size, so a lack of growth, or etching, may be false even where they agree.", "doubt": "The precursor's carbon has no sink in the model's main runs, so any that stays shuts the face, and limits the growth by assumption. A lack of deposition by the precursor alone, or a window's upper end, is therefore no sign that it's stable. In the other limit, if its carbon can also become graphite with no barrier, which may be too easy, the precursor alone first goes on depositing at 375 °C in rev-vdW-DF2. Only bare C atoms and chains become graphite, so any other fragments can jam the face, and delay that by over 100 K. RhO2 leaves as fast as its vapour pressure in the model allows at 350 to 400 °C in RPBE. That rate is an upper bound, and the pressure can be several powers of ten off, so any etching, onset or end of growth there is unsure. Up to 400 °C the film is etched as RhO2 in only some functionals (375 to 400 °C in RPBE), so that may be their error. At 375 °C that gas's vapour pressure is about 1e-17 Pa in rev-vdW-DF2, 1e-23 Pa in r²SCAN+rVV10, 1e-18 Pa in optB88-vdW and 1e-5 Pa in RPBE. Whether rev-vdW-DF2 has a window rests on which adsorbates are assumed to crowd each other.", "rev-vdW-DF2": {"outcomes": {"50 to 125 °C": "no growth of Rh, with solid C favoured", "150 °C": "self-limited growth, with solid C favoured", "175 to 650 °C": "self-limited growth"}, "°C": [100, 150, 200, 250, 300, 350, 400], "Rh in a cycle": [0, 0.47, 1.4, 1.7, 1.7, 1.7, 1.6], "Rh from the precursor alone, with no sink for its carbon": [0, 0, 0, 0, 0, 0, 0], "Rh from the precursor alone, if its residues can form solids, and its carbon graphite, with no barrier": [0, 0, 0, 0, 0, 0, 2.6], "C left in broken ligands by its first dose": [12, 18, 19, 18, 18, 18, 18], "at_125_°C_where_the_cycles_give_no_growth": {"left_on_each_nm2": {"O*": 14, "CCHC*": 1.8, "RhO(cod)*": 1.6}}}, "r²SCAN+rVV10": {"outcomes": {"50 to 150 °C": "no growth of Rh, with solid C favoured", "175 to 200 °C": "self-limited growth, with solid C favoured", "225 to 650 °C": "self-limited growth"}, "°C": [100, 150, 200, 250, 300, 350, 400], "Rh in a cycle": [0, 0.13, 0.68, 1.7, 1.7, 1.7, 1.6], "Rh from the precursor alone, with no sink for its carbon": [0, 0, 0, 0, 0, 0, 0], "Rh from the precursor alone, if its residues can form solids, and its carbon graphite, with no barrier": [0.0059, 0, 0, 0, 0, 0, 2.4], "C left in broken ligands by its first dose": [17, 18, 18, 18, 18, 18, 18], "at_150_°C_where_the_cycles_give_no_growth": {"left_on_each_nm2": {"O*": 6.9, "CCHCHC*": 3.2, "CO*": 1.6, "H*": 0.54}, "most_limiting_step": "CCHCHC* + O* → CCHCHCO*, in the dose and purge of O2. Its barrier on the bare face is 1.94 eV. Made ten times faster both ways, it raises the growth a few cycles later from 0.13 to 0.29, the most of 45 tried that pile up no residue. Over the last 20 of 200 more cycles the mean growth is 0.29 with that haste, and 0.13 without."}}, "optB88-vdW": {"outcomes": {"50 to 100 °C": "no growth of Rh, with solid C favoured", "125 °C": "no growth of Rh, with solid RhO2 favoured", "150 °C": "self-limited growth, with solid C favoured", "175 to 650 °C": "self-limited growth"}, "°C": [100, 150, 200, 250, 300, 350, 400], "Rh in a cycle": [0, 0.51, 1.9, 1.9, 1.9, 1.8, 1.7], "Rh from the precursor alone, with no sink for its carbon": [0.018, 0, 0, 0, 0, 0, 0], "Rh from the precursor alone, if its residues can form solids, and its carbon graphite, with no barrier": [0.021, 0, 0, 0, 0, 0, 0], "C left in broken ligands by its first dose": [14, 17, 22, 21, 20, 20, 19], "at_125_°C_where_the_cycles_give_no_growth": {"left_on_each_nm2": {"O*": 14, "RhO(cod)*": 2.4, "CCHC*": 0.14}}}, "RPBE": {"outcomes": {"50 to 300 °C": "no growth of Rh, with solid RhO2 favoured", "325 to 350 °C": "no growth of Rh", "375 to 650 °C": "etching"}, "°C": [100, 150, 200, 250, 300, 350, 400], "Rh in a cycle": [0, 0, 0, 0, 0, -0.074, -1.5], "Rh from the precursor alone, with no sink for its carbon": [0, 0, 0, 0, 0, 0, 0], "Rh from the precursor alone, if its residues can form solids, and its carbon graphite, with no barrier": [0, 0, 0, 0, 0, 0, 0], "C left in broken ligands by its first dose": [0, 0, 0, 0, 0, 0, 0], "at_350_°C_where_the_cycles_give_no_growth": {"left_on_each_nm2": {"O*": 8.0}}}, "rev-vdW-DF2, if every adsorbate crowds every other": {"50 to 300 °C": "no growth of Rh, with solid C favoured", "325 to 400 °C": "self-limited growth, with solid C favoured", "425 to 650 °C": "self-limited growth"}}, "one_simulated_cycle": {"about": "Cycle 3 of rev-vdW-DF2's simulation at 300 °C, on each nm². Only the largest amounts are given.", "doses": [{"dose": "Rh(acac)(cod)", "gases_given_off_less_taken_up": {"H2(g)": 11, "CO(g)": 6.7, "Rh(acac)(cod)(g)": -1.7}, "left_after_its_purge": {"CCHCHC*": 2.8, "CCHCHCHC*": 1.4}}, {"dose": "O2", "gases_given_off_less_taken_up": {"O2(g)": -27, "CO2(g)": 18, "H2O(g)": 4.1, "H2(g)": 0.79}, "left_after_its_purge": {"O*": 14}}, {"dose": "CH3OH", "gases_given_off_less_taken_up": {"H2(g)": 160, "CH3OH(g)": -83, "CO(g)": 72, "CO2(g)": 8.0, "H2O(g)": 5.6, "HCHO(g)": 0.055}, "left_after_its_purge": {"CO*": 3.4}}]}, "simulated_window_up_to_400_°C": {"rev-vdW-DF2": "175 to 400 °C", "r²SCAN+rVV10": "225 to 400 °C", "optB88-vdW": "175 to 400 °C", "RPBE": "none", "agreement": "The functionals disagree on whether there is one.", "rev-vdW-DF2, if every adsorbate crowds every other": "none", "rev-vdW-DF2, if the steps whose tops weren't found have no barrier": "175 to 400 °C", "what the precursor's own deposition leaves of each window if its carbon can also become graphite with no barrier": {"rev-vdW-DF2": "175 to 350 °C", "r²SCAN+rVV10": "225 to 375 °C", "optB88-vdW": "175 to 400 °C"}, "caveat": "Within rev-vdW-DF2's window, a long dose of the precursor by itself favours solid C. It might go on decomposing on that solid, which the model can't show, so a real window may end far lower.", "solids_within_a_cycle": "At 300 °C rev-vdW-DF2 favours solid C after Rh(acac)(cod), by 0.82 eV an atom; and RhO2 after O2, by 0.40 eV an atom; and C after CH3OH, by 0.21 eV an atom. The model keeps such atoms on top, for another dose to remove, so a real film may be less pure, or that solid.", "self-limited growth, without the window's other conditions": {"rev-vdW-DF2": "150 to 400 °C", "r²SCAN+rVV10": "175 to 400 °C", "optB88-vdW": "150 to 400 °C", "RPBE": "none"}}}